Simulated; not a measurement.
{"formula": "Zr8Ga4CN3", "space_group": "P-3m1", "property": "optical response and colour of a metal", "method": {"name": "r²SCAN", "program": "dft", "known_error": "In our tests on 21 metals, its reflectance near 633 nm missed the measured one by 4 percentage points in the median, but by 19 to 28 in copper, TiN and AuAl₂, and in an earlier test by 38 in VN."}, "notes": ["The spectrum is that of independent particles, without local fields or spin–orbit coupling. The free electrons' damping isn't calculated, but taken as 0.1 eV. The transitions between bands are smeared by 0.1 eV, and their lifetimes, which would smooth peaks and dips, are left out.", "A reflectance is a flat surface's at normal incidence, and the colour is that of its mirror reflection in daylight. They and ε are means over polarisations. The film is free-standing and has that mean ε, and the sunlight is AM1.5G. The sphere is far smaller than the wavelength, and a value for a range is a mean over photon energy.", "The lowest plasmon is taken as the first energy at which ε₁ rises through zero with an ε₂ under 2, or under 5 if that zero is sharp. The strongest peak of energy loss can lie far higher. Over 8 eV ε₁ often grazes zero, so the plasmon can be many eV wide, and another zero could have counted. Its energy hasn't been tested against measurement."], "structure": {"cell": {"a": 3.285, "c": 27.959}, "sites": [["Zr", "2d", "1/3", "2/3", 0.0456], ["Zr", "2d", "1/3", "2/3", 0.2067], ["Zr", "2d", "1/3", "2/3", 0.5451], ["Zr", "2d", "1/3", "2/3", 0.7035], ["Ga", "2d", "1/3", "2/3", 0.3757], ["Ga", "2d", "1/3", "2/3", 0.8733], ["C", "1a", 0, 0, 0], ["N", "1b", 0, 0, 0.5], ["N", "2c", 0, 0, 0.2511]], "relaxed_in": "r²SCAN", "starting_structure": "a calculated one, made by putting other elements into a structure from the Materials Project or the Crystallography Open Database and relaxing it with the learned potential PET-OMat"}, "values": {"unscreened_plasma_energy_of_free_electrons_eV": 3.27, "least_unscreened_plasma_energy_over_polarisations_eV": 2.59, "polarisation_of_plasmon_and_onset": "across c", "lowest_plasmon_eV": 15.33, "interband_onset_eV": null, "reflectance_percent": {"450 nm": 54, "550 nm": 54, "633 nm": 52, "650 nm": 52}, "permittivity_at_633_nm": {"ε1": 4.4, "ε2": 21}, "interband_ε2": {"0.5 eV": 45, "0.75 eV": 28, "1 eV": 29, "1.25 eV": 26, "1.5 eV": 22, "2 eV": 21, "3 eV": 13, "5 eV": 7.3}, "colour_CIELAB": {"L*": 78, "a*": -2, "b*": 0, "C*": 2}, "sunlight_absorbed_by_an_opaque_piece_percent": 45, "daylight_through_a_10_nm_film_percent": 20, "width_of_hyperbolic_range_eV": 0.0, "absorption_of_a_small_sphere_in_water_um2_per_um3": {"400 to 700 nm": 14, "700 to 1350 nm": 5.2}, "mean_interband_ε2_from_800_to_2500_nm": 28}, "ground_state": {"method": "r²SCAN", "program": "dft", "energy_above_hull_meV_per_atom": 75, "magnetic_order": "none"}, "notes_on_the_results": {"notes": ["The free electrons' plasma energy is 3.27 eV (3.6 across c and 2.6 along c). The plasmon is given for light polarised across c, where the crystal conducts best. That polarisation's ε₁ first rises through zero at 0.77 eV, but with an ε₂ of 32 that is too damped to count as a plasmon. The lowest zero that is sharp, or has little loss, is the plasmon at 15.33 eV.", "Up to 8 eV, the mean ε₂ of the transitions between bands has a local peak of 9.2 at 5.8 eV. For light polarised across c, the ε₂ of the transitions between bands is already over 1 at 0.3 eV, the lowest energy that is looked at, so no onset is given. A clear window, in which it stays under 1 just above the plasmon, is looked for only where the plasmon lies under 5 eV.", "At 633 nm, depending on the polarisation, it reflects 53% across c and 50% along c, a contrast of 4 points by the unrounded values.", "Between 0.5 and 5 eV, a small sphere of it in water absorbs with its most prominent peak at 4.52 eV, where its cross-section for each volume is 53 μm² per μm³ and ε is −0.32 + 6.9i for the polarisation that absorbs most. The sphere's plasmon needs ε₁ near −3.5 and a small ε₂.", "From 5.82 eV to 6.42 eV, ε₁ is negative for one polarisation and positive for another, and that is the widest of several such stretches. But to count as hyperbolic it has to be larger in size than ε₂ in both, and no such range is 0.05 eV wide. Within that stretch it comes nearest at 6.28 eV, where ε is −0.74 + 7.9i across c and 0.89 + 9.7i along c."]}, "run_times": {"this_property": ["r²SCAN single point with independent-particle optics (16 atoms, 338 k-points, 204 bands, k·p interpolation between the k-points): 1.7 min on 16 vCPUs (Intel Xeon)."]}}